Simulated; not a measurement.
{"subject": "Diffusion of Ni along the Σ11 (113)[1-10] symmetric tilt boundary of Al (fcc)", "series": ["Solutes and the host's own atoms diffusing along the Σ11 (113)[1-10] symmetric tilt boundary of Al (fcc), in which the moving element changes", "Diffusion of Ni along grain boundaries of Al (fcc), in which the boundary changes", "Diffusion of Ni along the Σ11 (113)[1-10] symmetric tilt boundary of metals, in which the host changes"], "method": "Plane-wave PAW r²SCAN, at a cutoff of 480 eV, with no spin–orbit coupling, zero-point energy, tunnelling or entropy. The periodic cell has 154 sites and one defect, 9.4 Å from its images. Its size is fixed, as are the atoms at its second boundary, 13.4 Å away. The perfect crystal's cell has 108 sites, and meshes that are about as dense. A learned potential proposed the defect's forms and the hops between them, some of several atoms at once, within about 4.5 Å of the boundary. An optimiser of ours then relaxed on r²SCAN's forces the forms that might be lowest, and the forms and saddles of the lowest routes, aiming at 0.03 eV/Å, on 4 k-points and with a Gaussian smearing of 0.25 eV. It passed by those of the host's hops that the potential, corrected by the case's DFT results, put about 0.3 eV or more under their route's top. Hops in which atoms pass from site to site in a ring round the cell were left out. Each relaxed hop was traced from end to end, in steps that move no atom by more than about 1 Å, so a short one may have no points but its ends and its top. No frequencies were calculated. Each energy is a single point on 24 k-points, with a search for lower electronic states, extrapolated from a smearing of 0.15 eV. There the program solves a few k-points and interpolates to the rest, and the search's trials take a coarser mesh. The other methods are such single points on r²SCAN's deciding structures, on 24 k-points, scaled to their own volume of Al: PBEsol (360 eV, lengths × 1.0048) and RPBE (360 eV, lengths × 1.0177). Lengths, charges and moments are r²SCAN's. A route is a chain of hops that carries Ni on without end, at least partly along the named direction, and its migration barrier is its highest point over that defect's lowest form. A guest and its vacancy or extra atom travel together, within about half the cell's width, so routes on which they part are left out. Each activation energy counts from the lowest state in its own cell, so where the boundary binds the mover it can have a higher one than the crystal and still carry more. An activation energy adds the cost of forming that defect from the lowest state of Ni in the same cell, with the host's atoms taken from or given to the perfect crystal.", "known_errors": "In random cases without a gap, a second search, twice as hard and on another potential, changed the easiest direction's value by 0.03 eV on average (2% of the mean value), and by over 0.1 eV in 4 of 32, and the other direction's by 0.02 eV on average (1% of the mean value), and by over 0.1 eV in 3 of 32. In tests, mostly of metals' grain boundaries, a new search in a cell of about twice the area changed the easiest direction's value by 0.15 eV on average (8% of the mean value), and by over 0.1 eV in 7 of 12, and the other direction's by 0.13 eV on average (6% of the mean value), and by over 0.1 eV in 3 of 11. One ordered boundary or interface at 0 K isn't a real one, which is more disordered and has many routes.", "lab_check": "This sort missed its lab check, of activation energies in metals. Differences between guests in one metal were off by 0.41 eV, or 148% of their measured size. Differences between metals' self-diffusion were off by 0.50 eV, or 54% of their measured size. Most guests' measurements are of the triple product, which includes segregation, and were compared with the route's top over the guest in the perfect crystal. The median of three of our higher-energy boundaries stood for a polycrystal. Each was taken in its easiest direction, though a real polycrystal needs the harder ones too.", "clean_boundary": {"method": "r²SCAN", "crystal": "fcc", "sigma": 11, "disorientation_deg": 50.48, "energy_J_m2": 0.238, "excess_volume_A": 0.19, "work_of_separation_J_m2": 1.95, "roomiest_hole_radius_A": 2.15, "roomiest_hole_radius_in_the_bulk_A": 2.0, "repeat_in_coincidence_cells": 1, "found_by": "A search of 2,033 trials on interatomic potentials, ranked by the learned PET-MAD, varied the grains' slide, the boundary's number of atoms and its repeat, at the crystal's composition. r²SCAN relaxed the lowest candidates, and this is the lowest of those that ended soundly, or the simplest that ties with it."}, "in_the_perfect_crystal": [{"defect": "Ni on a site", "searched": {"PET-MAD": {"starts": 5, "forms": 1}, "r²SCAN": {"forms": 1}}, "forms": [{"form": "A", "Ni": {"neighbours_A": {"Al": [2.74, 2.75, 2.75, 2.75, 2.75, 2.75, 2.75, 2.75, 2.76, 2.76, 2.76, 2.76]}, "next_atom_beyond_those_A": 4.0, "Voronoi_volume_A3": 14.7, "from_the_nearest_Al_site_A": 0.01, "moment_muB": -0.0}, "over_the_lowest_form_eV": {"r²SCAN": 0.0}}], "lowest_form_over_the_lowest_state_of_Ni_here_eV": {"r²SCAN": 0.0, "PBEsol": 0.0, "RPBE": 0.0}}, {"defect": "Ni in place of Al, with one Al vacancy", "searched": {"PET-MAD": {"starts": 20, "forms": 4, "paths": 6}, "r²SCAN": {"forms": 4, "paths": 1}}, "forms": [{"form": "A", "Ni": {"neighbours_A": {"Al": [2.61, 2.66, 2.66, 2.67, 2.68, 2.74, 2.75, 2.75, 2.75, 2.76, 2.78]}, "next_atom_beyond_those_A": 3.9, "Voronoi_volume_A3": 14.9, "from_the_nearest_Al_site_A": 0.16, "moment_muB": -0.0}, "emptiest_Al_site_before_it_was_emptied": {"neighbours_A": {"Al": [2.82, 2.82, 2.82, 2.82, 2.82, 2.82, 2.82, 2.82, 2.82, 2.82, 2.82, 2.82]}, "next_atom_beyond_those_A": 3.99, "Voronoi_volume_A3": 15.9}, "nearest_atom_to_that_site_now_A": 2.67, "Ni_to_that_A": 2.98, "over_the_lowest_form_eV": {"r²SCAN": 0.0}}, {"form": "B", "Ni": {"neighbours_A": {"Al": [2.72, 2.72, 2.73, 2.73, 2.73, 2.75, 2.76, 2.77, 2.77, 2.78, 2.78, 2.81]}, "next_atom_beyond_those_A": 3.97, "Voronoi_volume_A3": 14.8, "from_the_nearest_Al_site_A": 0.05, "moment_muB": 0.0}, "emptiest_Al_site_before_it_was_emptied": {"neighbours_A": {"Al": [2.82, 2.82, 2.82, 2.82, 2.82, 2.82, 2.82, 2.82, 2.82, 2.82, 2.82, 2.82]}, "next_atom_beyond_those_A": 3.99, "Voronoi_volume_A3": 15.9}, "nearest_atom_to_that_site_now_A": 2.78, "Ni_to_that_A": 5.6, "over_the_lowest_form_eV": {"r²SCAN": 0.02}}], "lowest_form_over_the_lowest_state_of_Ni_here_eV": {"r²SCAN": 0.74, "PBEsol": 0.74, "RPBE": 0.63}, "main_hops": [{"hop": 1, "between_forms": ["A", "A"], "atoms_that_move_A": [["Ni", 3.14]], "Ni_at_the_top": {"neighbours_A": {"Al": [2.32, 2.32, 2.5, 2.5, 2.56, 2.56]}, "next_atom_beyond_those_A": 3.52, "Voronoi_volume_A3": 17.4, "moment_muB": 0.0}, "top_over_its_two_ends_eV": {"r²SCAN": [1.01, 1.01]}, "top_over_the_lowest_form_eV": {"r²SCAN": 1.01}}], "lowest_route_in_any_direction": {"hops_in_a_repeat": 4, "repeat_A": 2.83, "highest_hop": 1, "migration_barrier_eV": {"r²SCAN": 1.01, "PBEsol": 0.89, "RPBE": 0.81}}}, {"defect": "Ni as an interstitial, or on a site beside an interstitial Al atom", "searched": {"PET-MAD": {"starts": 39, "forms": 8, "paths": 23}, "r²SCAN": {"forms": 1, "paths": 1}}, "forms": [{"form": "A", "Ni": {"neighbours_A": {"Al": [2.25, 2.25, 2.25, 2.25, 2.26, 2.26]}, "next_atom_beyond_those_A": 3.46, "Voronoi_volume_A3": 11.4, "from_the_nearest_Al_site_A": 1.98, "moment_muB": 0.0}, "over_the_lowest_form_eV": {"r²SCAN": 0.0}}], "lowest_form_over_the_lowest_state_of_Ni_here_eV": {"r²SCAN": 1.17, "PBEsol": 0.83, "RPBE": 0.89}, "main_hops": [{"hop": 1, "between_forms": ["A", "A"], "atoms_that_move_A": [["Ni", 2.81]], "Ni_at_the_top": {"neighbours_A": {"Al": [2.14, 2.14, 2.43, 2.43, 2.43, 2.43]}, "next_atom_beyond_those_A": 3.04, "Voronoi_volume_A3": 12.0, "moment_muB": 0.0}, "top_over_its_two_ends_eV": {"r²SCAN": [1.09, 1.09]}, "top_over_the_lowest_form_eV": {"r²SCAN": 1.09}}], "lowest_route_in_any_direction": {"hops_in_a_repeat": 1, "repeat_A": 2.83, "highest_hop": 1, "migration_barrier_eV": {"r²SCAN": 1.09, "PBEsol": 1.0, "RPBE": 0.93}}}], "at_the_boundary": [{"defect": "Ni on a site", "searched": {"PET-MAD": {"starts": 20, "forms": 4}, "r²SCAN": {"forms": 4}}, "forms": [{"form": "A", "Ni": {"height_A": 1.54, "neighbours_A": {"Al": [2.57, 2.57, 2.61, 2.62, 2.66, 2.67, 2.67, 2.67, 2.91, 2.94, 2.95]}, "next_atom_beyond_those_A": 3.81, "Voronoi_volume_A3": 14.5, "from_the_nearest_Al_site_A": 0.2, "moment_muB": 0.0}, "over_the_lowest_form_eV": {"r²SCAN": 0.0}}, {"form": "B", "Ni": {"height_A": 3.71, "neighbours_A": {"Al": [2.69, 2.71, 2.74, 2.74, 2.74, 2.75, 2.75, 2.75, 2.76, 2.77, 2.77, 2.81]}, "next_atom_beyond_those_A": 4.0, "Voronoi_volume_A3": 14.7, "from_the_nearest_Al_site_A": 0.02, "moment_muB": 0.0}, "over_the_lowest_form_eV": {"r²SCAN": 0.12}}], "lowest_form_over_the_lowest_state_of_Ni_here_eV": {"r²SCAN": 0.27, "PBEsol": 0.34, "RPBE": 0.23}}, {"defect": "Ni in place of Al, with one Al vacancy", "searched": {"PET-MAD": {"starts": 103, "forms": 96, "paths": 455}, "r²SCAN": {"forms": 20, "paths": 7, "further_tops_looked_at": 8}}, "forms": [{"form": "A", "Ni": {"height_A": 1.44, "neighbours_A": {"Al": [2.55, 2.57, 2.61, 2.64, 2.65, 2.69, 2.73, 2.76, 2.82, 2.88, 2.93]}, "next_atom_beyond_those_A": 3.87, "Voronoi_volume_A3": 14.5, "from_the_nearest_Al_site_A": 0.15, "Bader_charge_e": -1.57, "moment_muB": 0.0}, "emptiest_Al_site_before_it_was_emptied": {"height_A": 1.34, "neighbours_A": {"Al": [2.67, 2.79, 2.8, 2.8, 2.8, 2.8, 2.82, 2.82, 2.87, 2.9, 2.9]}, "next_atom_beyond_those_A": 3.89, "Voronoi_volume_A3": 16.5}, "nearest_atom_to_that_site_now_A": 2.46, "Ni_to_that_A": 3.91, "over_the_lowest_form_eV": {"r²SCAN": 0.0}}, {"form": "B", "Ni": {"height_A": 1.57, "neighbours_A": {"Al": [2.53, 2.55, 2.56, 2.57, 2.6, 2.63, 2.64, 2.64, 2.84, 2.91]}, "next_atom_beyond_those_A": 3.74, "Voronoi_volume_A3": 14.2, "from_the_nearest_Al_site_A": 0.27, "moment_muB": -0.0}, "emptiest_Al_site_before_it_was_emptied": {"height_A": 0.0, "neighbours_A": {"Al": [2.82, 2.82, 2.87, 2.87, 2.87, 2.87, 2.87, 2.87, 2.9, 2.9, 2.9, 2.9]}, "next_atom_beyond_those_A": 4.03, "Voronoi_volume_A3": 17.0}, "nearest_atom_to_that_site_now_A": 2.53, "Ni_to_that_A": 3.11, "over_the_lowest_form_eV": {"r²SCAN": 0.01}}, {"form": "C", "Ni": {"height_A": 1.55, "neighbours_A": {"Al": [2.56, 2.57, 2.61, 2.63, 2.65, 2.65, 2.66, 2.68, 2.91, 2.95, 2.97]}, "next_atom_beyond_those_A": 3.79, "Voronoi_volume_A3": 14.4, "from_the_nearest_Al_site_A": 0.21, "moment_muB": 0.0}, "emptiest_Al_site_before_it_was_emptied": {"height_A": 1.34, "neighbours_A": {"Al": [2.67, 2.79, 2.8, 2.8, 2.8, 2.8, 2.82, 2.82, 2.87, 2.9, 2.9]}, "next_atom_beyond_those_A": 3.89, "Voronoi_volume_A3": 16.5}, "nearest_atom_to_that_site_now_A": 2.5, "Ni_to_that_A": 5.64, "over_the_lowest_form_eV": {"r²SCAN": 0.01}}, {"form": "D", "Ni": {"height_A": 1.53, "neighbours_A": {"Al": [2.57, 2.57, 2.6, 2.64, 2.65, 2.65, 2.67, 2.68, 2.89, 2.96, 2.98]}, "next_atom_beyond_those_A": 3.8, "Voronoi_volume_A3": 14.5, "from_the_nearest_Al_site_A": 0.19, "moment_muB": 0.0}, "emptiest_Al_site_before_it_was_emptied": {"height_A": 1.34, "neighbours_A": {"Al": [2.67, 2.79, 2.8, 2.8, 2.8, 2.8, 2.82, 2.82, 2.87, 2.9, 2.9]}, "next_atom_beyond_those_A": 3.89, "Voronoi_volume_A3": 16.5}, "nearest_atom_to_that_site_now_A": 2.49, "Ni_to_that_A": 6.34, "over_the_lowest_form_eV": {"r²SCAN": 0.02}}, {"form": "E", "Ni": {"height_A": 1.46, "neighbours_A": {"Al": [2.52, 2.54, 2.57, 2.57, 2.6, 2.6, 2.67, 2.68, 2.82, 2.98]}, "next_atom_beyond_those_A": 3.76, "Voronoi_volume_A3": 14.3, "from_the_nearest_Al_site_A": 0.3, "Bader_charge_e": -1.99, "moment_muB": -0.0}, "emptiest_Al_site_before_it_was_emptied": {"height_A": 2.47, "neighbours_A": {"Al": [2.79, 2.8, 2.8, 2.82, 2.82, 2.84, 2.84, 2.84, 2.84, 2.85, 2.87, 2.87]}, "next_atom_beyond_those_A": 3.97, "Voronoi_volume_A3": 16.1}, "nearest_atom_to_that_site_now_A": 2.43, "Ni_to_that_A": 3.01, "over_the_lowest_form_eV": {"r²SCAN": 0.09}}, {"form": "F", "Ni": {"height_A": 0.61, "neighbours_A": {"Al": [2.44, 2.44, 2.47, 2.47, 2.47, 2.49, 2.49, 2.58, 2.72]}, "next_atom_beyond_those_A": 3.47, "Voronoi_volume_A3": 12.4, "from_the_nearest_Al_site_A": 1.69, "moment_muB": 0.0}, "emptiest_Al_site_before_it_was_emptied": {"height_A": 1.34, "neighbours_A": {"Al": [2.67, 2.79, 2.8, 2.8, 2.8, 2.8, 2.82, 2.82, 2.87, 2.9, 2.9]}, "next_atom_beyond_those_A": 3.89, "Voronoi_volume_A3": 16.5}, "nearest_atom_to_that_site_now_A": 1.94, "Ni_to_that_A": 4.34, "host_atoms_well_off_their_sites": 2, "over_the_lowest_form_eV": {"r²SCAN": 0.12}}, {"form": "G", "Ni": {"height_A": 2.52, "neighbours_A": {"Al": [2.67, 2.68, 2.69, 2.72, 2.72, 2.74, 2.76, 2.77, 2.78, 2.79, 2.85, 2.86]}, "next_atom_beyond_those_A": 3.97, "Voronoi_volume_A3": 14.7, "from_the_nearest_Al_site_A": 0.09, "moment_muB": 0.0}, "emptiest_Al_site_before_it_was_emptied": {"height_A": 1.34, "neighbours_A": {"Al": [2.67, 2.79, 2.8, 2.8, 2.8, 2.8, 2.82, 2.82, 2.87, 2.9, 2.9]}, "next_atom_beyond_those_A": 3.89, "Voronoi_volume_A3": 16.5}, "nearest_atom_to_that_site_now_A": 2.49, "Ni_to_that_A": 4.95, "over_the_lowest_form_eV": {"r²SCAN": 0.16}}], "lowest_form_over_the_lowest_state_of_Ni_here_eV": {"r²SCAN": 0.92, "PBEsol": 1.02, "RPBE": 0.8}, "main_hops": [{"hop": 1, "between_forms": ["F", "C"], "atoms_that_move_A": [["Ni", 1.78], ["Al", 1.77], ["Al", 1.08]], "Ni_at_the_top": {"height_A": 1.08, "neighbours_A": {"Al": [2.46, 2.47, 2.52, 2.55, 2.59, 2.6, 2.61, 2.86, 3.01]}, "next_atom_beyond_those_A": 3.3, "Voronoi_volume_A3": 14.3, "Bader_charge_e": -2.06, "moment_muB": -0.0}, "top_over_its_two_ends_eV": {"r²SCAN": [0.37, 0.48]}, "top_over_the_lowest_form_eV": {"r²SCAN": 0.49}}, {"hop": 2, "between_forms": ["one that isn't listed", "one that isn't listed"], "atoms_that_move_A": [["Ni", 3.12]], "Ni_at_the_top": {"height_A": 1.78, "neighbours_A": {"Al": [2.35, 2.39, 2.49, 2.52, 2.53, 2.64]}, "next_atom_beyond_those_A": 3.04, "Voronoi_volume_A3": 16.9, "Bader_charge_e": -2.32, "moment_muB": 0.0}, "top_over_the_lowest_form_eV": {"r²SCAN": 0.95}}, {"hop": 3, "between_forms": ["E", "G"], "atoms_that_move_A": [["Ni", 3.05], ["Al", 2.74]], "Ni_at_the_top": {"height_A": 2.55, "neighbours_A": {"Al": [2.31, 2.35, 2.41, 2.45, 2.45, 2.6, 2.63]}, "next_atom_beyond_those_A": 3.24, "Voronoi_volume_A3": 14.7, "moment_muB": -0.0}, "top_over_its_two_ends_eV": {"r²SCAN": [0.87, 0.79]}, "top_over_the_lowest_form_eV": {"r²SCAN": 0.95}}], "lowest_route_along_[1-10]": {"hops_in_a_repeat": 7, "repeat_A": {"[1-10]": 2.83, "[33-2]": 0.0}, "highest_hop": 1, "migration_barrier_eV": {"r²SCAN": 0.49, "PBEsol": 0.4, "RPBE": 0.38}}, "lowest_route_along_[33-2]": {"hops_in_a_repeat": 7, "repeat_A": {"[1-10]": 1.41, "[33-2]": 4.68}, "highest_hop": 3, "migration_barrier_eV": {"r²SCAN": 0.95, "PBEsol": 0.81, "RPBE": 0.75}}}, {"defect": "Ni as an interstitial, or on a site beside an interstitial Al atom", "searched": {"PET-MAD": {"starts": 120, "forms": 22, "paths": 698}, "r²SCAN": {"forms": 4, "paths": 8, "further_tops_looked_at": 29}}, "forms": [{"form": "A", "Ni": {"height_A": 0.0, "neighbours_A": {"Al": [2.33, 2.33, 2.33, 2.33, 2.34, 2.35, 2.62, 2.63, 3.0]}, "next_atom_beyond_those_A": 3.97, "Voronoi_volume_A3": 11.3, "from_the_nearest_Al_site_A": 2.13, "moment_muB": 0.0}, "over_the_lowest_form_eV": {"r²SCAN": 0.0}}, {"form": "B", "Ni": {"height_A": 1.76, "neighbours_A": {"Al": [2.21, 2.24, 2.24, 2.34, 2.38, 2.38, 2.64]}, "next_atom_beyond_those_A": 3.2, "Voronoi_volume_A3": 11.6, "from_the_nearest_Al_site_A": 1.69, "moment_muB": 0.0}, "over_the_lowest_form_eV": {"r²SCAN": 1.31}}, {"form": "C", "Ni": {"height_A": 3.32, "neighbours_A": {"Al": [2.2, 2.23, 2.28, 2.31, 2.38, 2.39, 2.74, 2.84]}, "next_atom_beyond_those_A": 3.54, "Voronoi_volume_A3": 11.5, "from_the_nearest_Al_site_A": 1.68, "moment_muB": 0.0}, "over_the_lowest_form_eV": {"r²SCAN": 1.4}}], "lowest_form_over_the_lowest_state_of_Ni_here_eV": {"r²SCAN": 0.0, "PBEsol": 0.0, "RPBE": 0.0}, "main_hops": [{"hop": 1, "between_forms": ["C", "A"], "atoms_that_move_A": [["Ni", 3.5]], "Ni_at_the_top": {"height_A": 1.29, "neighbours_A": {"Al": [2.29, 2.33, 2.35, 2.39, 2.56, 2.59, 2.77]}, "next_atom_beyond_those_A": 3.07, "Voronoi_volume_A3": 13.3, "moment_muB": 0.0}, "top_over_its_two_ends_eV": {"r²SCAN": [0.17, 1.57]}, "top_over_the_lowest_form_eV": {"r²SCAN": 1.57}}, {"hop": 2, "between_forms": ["A", "B"], "atoms_that_move_A": [["Ni", 2.98]], "Ni_at_the_top": {"height_A": 0.92, "neighbours_A": {"Al": [2.19, 2.26, 2.3, 2.38, 2.59, 2.6, 2.75]}, "next_atom_beyond_those_A": 3.08, "Voronoi_volume_A3": 12.9, "moment_muB": 0.0}, "top_over_its_two_ends_eV": {"r²SCAN": [1.98, 0.67]}, "top_over_the_lowest_form_eV": {"r²SCAN": 1.98}}], "lowest_route_along_[1-10]": {"hops_in_a_repeat": 2, "repeat_A": {"[1-10]": 2.82, "[33-2]": 0.0}, "highest_hop": 1, "migration_barrier_eV": {"r²SCAN": 1.57, "PBEsol": 1.36, "RPBE": 1.24}}, "lowest_route_along_[33-2]": {"hops_in_a_repeat": 2, "repeat_A": {"[1-10]": 1.41, "[33-2]": 4.68}, "highest_hop": 2, "migration_barrier_eV": {"r²SCAN": 1.98, "PBEsol": 1.74, "RPBE": 1.6}}}], "result": {"in the perfect crystal": {"carried_in_r²SCAN_by": "Ni in place of Al, with one Al vacancy", "activation_energy_eV": {"r²SCAN": 1.75, "PBEsol": 1.63, "RPBE": 1.44}}, "along [1-10]": {"carried_in_r²SCAN_by": "Ni in place of Al, with one Al vacancy", "activation_energy_eV": {"r²SCAN": 1.41, "PBEsol": 1.36, "RPBE": 1.18}}, "along [33-2]": {"carried_in_r²SCAN_by": "Ni in place of Al, with one Al vacancy", "activation_energy_eV": {"r²SCAN": 1.87, "PBEsol": 1.74, "RPBE": 1.55}}, "segregation_energy_eV_negative_if_bound": {"r²SCAN": -0.32, "PBEsol": -0.41, "RPBE": -0.29}, "easiest_top_over_the_lowest_state_in_the_perfect_crystal_eV": {"r²SCAN": 1.09, "PBEsol": 0.94, "RPBE": 0.89}, "easiest_direction_less_the_perfect_crystal_eV": {"r²SCAN": -0.34, "PBEsol": -0.27, "RPBE": -0.26}, "agreement": "The methods agree on the sign. In r²SCAN, PBEsol and RPBE the activation energy is lower along the boundary. They span 0.08 eV, or 24% of the largest.", "with_the_segregation_energy_counted": {"about": "That difference plus the segregation energy is the change in the activation energy of the flux of Ni, while it's dilute and in equilibrium with the perfect crystal. A strongly bound one soon fills its sites, and then gains less.", "easiest_direction_less_the_perfect_crystal_eV": {"r²SCAN": -0.66, "PBEsol": -0.68, "RPBE": -0.55}, "agreement": "The methods agree on the sign. In r²SCAN, PBEsol and RPBE that flux has a lower activation energy along the boundary. They span 0.13 eV, or 19% of the largest."}, "log10_rates": {"about": "The common logarithm of (kT/h) exp(−E/kT), per second, with that activation energy as E. The prefactor is assumed, and entropies and correlation are left out, so it may be off by a few powers of ten.", "at_100_C": {"easiest direction": {"r²SCAN": -6.2, "PBEsol": -5.5, "RPBE": -3.0, "spread": 3.2}, "perfect crystal": {"r²SCAN": -10.7, "PBEsol": -9.1, "RPBE": -6.6, "spread": 4.1}}, "at_400_C": {"easiest direction": {"r²SCAN": 2.6, "PBEsol": 3.0, "RPBE": 4.3, "spread": 1.7}, "perfect crystal": {"r²SCAN": 0.0, "PBEsol": 0.9, "RPBE": 2.4, "spread": 2.4}}}}, "structures": {"of": "Ni in place of Al, with one Al vacancy, at the boundary, relaxed in r²SCAN", "cell_A": [[9.8863, 4.6841, 0.0], [0.0, 9.3683, 0.0], [0.0, 0.0, 26.8784]], "boundary_at_z_A": 13.44, "symbols": "Al Al Al Al Al Al Al Al Al Al Al Al Al Al Al Al Al Al Al Al Al Al Al Al Al Al Al Al Al Al Al Al Al Al Al Al Al Al Al Al Al Al Al Al Al Al Al Al Al Al Al Al Al Al Al Al Al Al Al Al Al Al Al Al Al Al Al Al Al Al Al Al Al Al Al Al Al Al Al Al Al Al Al Al Al Al Al Al Al Al Al Al Al Al Al Al Al Al Al Al Al Al Al Al Al Al Al Al Al Al Al Al Al Al Al Al Al Al Al Al Al Al Al Al Al Al Al Al Al Al Al Al Al Al Al Al Al Al Al Al Al Al Al Al Al Al Al Al Al Al Al Al Ni", "lowest_form_A": [[2.12, 2.37, 0.0], [0.71, 0.22, 1.34], [0.71, 0.22, 25.54], [3.53, 7.05, 0.0], [2.12, 4.9, 1.34], [2.12, 4.9, 25.54], [4.94, 11.73, 0.0], [3.53, 9.59, 1.34], [3.53, 9.59, 25.54], [6.36, 7.05, 0.0], [4.94, 4.9, 1.34], [4.94, 4.9, 25.54], [7.77, 11.73, 0.0], [6.36, 9.59, 1.34], [6.36, 9.59, 25.54], [9.18, 7.05, 0.0], [7.77, 4.9, 1.34], [7.77, 4.9, 25.54], [10.59, 11.73, 0.0], [9.18, 9.59, 1.34], [9.18, 9.59, 25.54], [3.53, 2.76, 2.48], [2.12, 0.64, 3.73], [2.13, 3.19, 4.92], [0.72, 1.06, 6.15], [3.55, 3.62, 7.37], [2.13, 1.49, 8.59], [2.18, 4.05, 9.8], [0.7, 1.89, 10.99], [2.14, 2.34, 13.4], [3.56, 4.47, 14.55], [0.71, 1.92, 15.88], [2.12, 4.04, 17.1], [2.12, 1.49, 18.3], [3.54, 3.62, 19.51], [0.7, 1.06, 20.73], [2.12, 3.2, 21.95], [2.11, 0.64, 23.14], [3.53, 2.77, 24.4], [4.95, 7.45, 2.48], [3.54, 5.32, 3.73], [3.54, 7.88, 4.92], [2.12, 5.74, 6.14], [4.96, 8.3, 7.34], [3.55, 6.18, 8.55], [3.55, 8.7, 9.75], [2.18, 6.54, 11.02], [4.96, 9.13, 12.1], [3.54, 6.95, 13.39], [4.92, 9.16, 14.76], [2.13, 6.59, 15.86], [3.53, 8.71, 17.11], [3.53, 6.17, 18.3], [4.94, 8.3, 19.54], [2.12, 5.75, 20.72], [3.53, 7.88, 21.96], [3.53, 5.33, 23.14], [4.94, 7.45, 24.4], [6.36, 12.14, 2.48], [4.94, 10.01, 3.73], [4.95, 12.56, 4.92], [3.54, 10.44, 6.16], [6.37, 12.98, 7.36], [4.95, 10.86, 8.59], [4.95, 13.41, 9.84], [3.54, 11.33, 11.02], [6.23, 13.83, 12.32], [4.92, 11.68, 13.39], [3.52, 11.32, 15.84], [4.94, 13.43, 17.02], [4.93, 10.87, 18.28], [6.34, 12.99, 19.52], [3.53, 10.44, 20.72], [4.94, 12.56, 21.95], [4.94, 10.01, 23.15], [6.35, 12.14, 24.4], [7.77, 7.45, 2.48], [6.36, 5.32, 3.73], [6.36, 7.87, 4.92], [4.96, 5.74, 6.14], [7.78, 8.29, 7.35], [6.35, 6.15, 8.58], [6.37, 8.7, 9.75], [4.92, 6.52, 11.03], [7.82, 9.14, 12.12], [6.37, 7.06, 13.45], [7.76, 9.17, 14.77], [4.96, 6.55, 15.82], [6.34, 8.74, 17.12], [6.34, 6.18, 18.29], [7.76, 8.3, 19.54], [4.94, 5.75, 20.73], [6.35, 7.88, 21.96], [6.35, 5.33, 23.15], [7.77, 7.45, 24.4], [9.18, 12.14, 2.48], [7.77, 10.01, 3.73], [7.77, 12.56, 4.92], [6.36, 10.43, 6.15], [9.18, 12.98, 7.35], [7.79, 10.84, 8.57], [7.75, 13.39, 9.8], [6.39, 11.26, 10.98], [9.15, 13.82, 12.13], [7.74, 11.7, 13.43], [9.14, 13.84, 14.77], [6.34, 11.34, 15.84], [7.73, 13.42, 17.08], [7.76, 10.86, 18.3], [9.17, 12.98, 19.52], [6.35, 10.43, 20.73], [7.76, 12.56, 21.96], [7.76, 10.01, 23.15], [9.18, 12.14, 24.4], [10.6, 7.45, 2.48], [9.18, 5.32, 3.73], [9.19, 7.87, 4.92], [7.78, 5.74, 6.15], [10.61, 8.29, 7.35], [9.18, 6.15, 8.57], [9.23, 8.7, 9.77], [7.74, 6.56, 11.02], [10.76, 9.14, 12.15], [9.2, 7.01, 13.44], [10.57, 9.16, 14.78], [7.74, 6.58, 15.86], [9.17, 8.71, 17.13], [9.18, 6.18, 18.31], [10.6, 8.3, 19.53], [7.76, 5.75, 20.73], [9.18, 7.88, 21.96], [9.17, 5.33, 23.14], [10.59, 7.45, 24.4], [12.0, 12.14, 2.48], [10.59, 10.01, 3.73], [10.59, 12.56, 4.92], [9.19, 10.43, 6.15], [12.01, 12.98, 7.34], [10.63, 10.84, 8.58], [10.6, 13.39, 9.75], [9.23, 11.26, 11.0], [12.02, 13.82, 12.1], [10.59, 11.7, 13.44], [11.98, 13.84, 14.75], [9.16, 11.3, 15.88], [10.59, 13.4, 17.13], [10.59, 10.85, 18.3], [12.0, 12.98, 19.54], [9.18, 10.44, 20.73], [10.59, 12.56, 21.96], [10.59, 10.01, 23.14], [12.0, 12.14, 24.4], [3.6, 4.38, 12.0]], "top_of_the_easiest_route_A": [[2.12, 2.37, 0.0], [0.71, 0.22, 1.34], [0.71, 0.22, 25.54], [3.53, 7.05, 0.0], [2.12, 4.9, 1.34], [2.12, 4.9, 25.54], [4.94, 11.73, 0.0], [3.53, 9.59, 1.34], [3.53, 9.59, 25.54], [6.36, 7.05, 0.0], [4.94, 4.9, 1.34], [4.94, 4.9, 25.54], [7.77, 11.73, 0.0], [6.36, 9.59, 1.34], [6.36, 9.59, 25.54], [9.18, 7.05, 0.0], [7.77, 4.9, 1.34], [7.77, 4.9, 25.54], [10.59, 11.73, 0.0], [9.18, 9.59, 1.34], [9.18, 9.59, 25.54], [3.52, 2.76, 2.48], [2.1, 0.63, 3.73], [2.09, 3.17, 4.92], [0.67, 1.03, 6.14], [3.48, 3.57, 7.34], [2.06, 1.44, 8.56], [2.04, 3.97, 9.77], [0.62, 1.82, 10.98], [2.06, 2.1, 13.34], [3.42, 4.37, 12.23], [0.78, 2.02, 15.81], [2.2, 4.12, 17.17], [2.19, 1.55, 18.28], [3.61, 3.66, 19.52], [0.76, 1.11, 20.73], [2.16, 3.22, 21.96], [2.14, 0.66, 23.15], [3.54, 2.78, 24.4], [4.93, 7.44, 2.48], [3.51, 5.31, 3.73], [3.5, 7.85, 4.92], [2.08, 5.71, 6.15], [4.89, 8.26, 7.34], [3.48, 6.12, 8.56], [3.46, 8.66, 9.75], [2.07, 6.5, 11.01], [4.84, 9.07, 12.14], [3.53, 6.86, 13.51], [5.03, 9.19, 14.78], [2.19, 6.68, 15.98], [3.63, 8.8, 17.12], [3.61, 6.23, 18.33], [5.01, 8.35, 19.54], [2.17, 5.79, 20.74], [3.57, 7.9, 21.96], [3.55, 5.34, 23.15], [4.96, 7.46, 24.4], [6.34, 12.13, 2.48], [4.92, 9.99, 3.73], [4.91, 12.54, 4.92], [3.5, 10.4, 6.14], [6.31, 12.95, 7.35], [4.89, 10.81, 8.57], [4.86, 13.36, 9.78], [3.47, 11.21, 10.98], [6.21, 13.8, 12.17], [4.95, 11.69, 13.44], [3.57, 11.5, 15.76], [5.02, 13.48, 16.99], [5.0, 10.94, 18.26], [6.41, 13.03, 19.51], [3.58, 10.47, 20.72], [4.98, 12.59, 21.96], [4.96, 10.03, 23.15], [6.37, 12.14, 24.4], [7.75, 7.45, 2.47], [6.33, 5.31, 3.73], [6.32, 7.86, 4.92], [4.9, 5.71, 6.15], [7.72, 8.26, 7.34], [6.3, 6.12, 8.57], [6.29, 8.67, 9.75], [4.87, 6.54, 11.0], [7.68, 9.08, 12.14], [6.34, 6.99, 13.46], [7.92, 9.16, 14.79], [5.02, 6.6, 15.88], [6.44, 8.75, 17.13], [6.42, 6.21, 18.31], [7.84, 8.34, 19.53], [4.99, 5.78, 20.74], [6.39, 7.9, 21.96], [6.38, 5.35, 23.15], [7.78, 7.46, 24.4], [9.16, 12.13, 2.47], [7.74, 10.0, 3.73], [7.74, 12.54, 4.92], [6.32, 10.4, 6.14], [9.13, 12.94, 7.35], [7.72, 10.82, 8.57], [7.71, 13.36, 9.8], [6.3, 11.24, 11.01], [9.07, 13.76, 12.29], [7.77, 11.59, 13.44], [6.78, 13.84, 14.75], [6.44, 11.3, 15.89], [7.89, 13.44, 17.14], [7.82, 10.9, 18.32], [9.24, 13.03, 19.56], [6.4, 10.47, 20.72], [7.8, 12.59, 21.96], [7.78, 10.03, 23.15], [9.2, 12.14, 24.4], [10.58, 7.45, 2.47], [9.15, 5.31, 3.73], [9.15, 7.86, 4.91], [7.73, 5.71, 6.14], [10.54, 8.26, 7.34], [9.12, 6.12, 8.56], [9.11, 8.66, 9.75], [7.7, 6.52, 11.0], [10.47, 9.06, 12.17], [9.14, 6.94, 13.44], [11.67, 9.18, 14.55], [7.89, 6.64, 15.9], [9.29, 8.8, 17.11], [9.25, 6.24, 18.3], [10.66, 8.34, 19.54], [7.81, 5.78, 20.73], [9.22, 7.9, 21.97], [9.2, 5.34, 23.15], [10.61, 7.46, 24.4], [11.99, 12.13, 2.48], [10.57, 9.99, 3.73], [10.56, 12.54, 4.92], [9.14, 10.4, 6.15], [11.95, 12.95, 7.34], [10.54, 10.8, 8.57], [10.51, 13.35, 9.77], [9.14, 11.22, 11.0], [11.89, 13.7, 12.13], [10.59, 11.62, 13.5], [12.08, 13.83, 14.78], [9.26, 11.34, 15.88], [10.64, 13.5, 17.07], [10.64, 10.92, 18.34], [12.06, 13.04, 19.52], [9.22, 10.46, 20.75], [10.63, 12.59, 21.97], [10.61, 10.03, 23.15], [12.02, 12.14, 24.41], [4.33, 4.59, 14.52]]}, "run_times": ["search for forms and paths on the learned potential PET-MAD, 28 runs (107 to 155 atoms): 1 to 4,012 s each on 8 vCPUs (AMD EPYC, AMD EPYC 9755, Intel Xeon).", "search for forms and paths on the learned potential PET-MAD, 2 runs (153 to 155 atoms): 5,264 to 10,531 s each on 16 vCPUs (AMD EPYC 9755).", "force constants on the learned potential PET-MAD, from which DFT's optimiser starts, 19 runs (153 to 155 atoms): 55 to 389 s each on 8 vCPUs (AMD EPYC 9755).", "r²SCAN relaxations of forms, paths and saddles in the DFT code, 28 runs (153 to 155 atoms): 11 to 156 s each on one H100.", "r²SCAN single point, with a search for lower electronic states, in the DFT code, 19 runs (108 to 155 atoms): 22 to 35 s each on one H100.", "PBEsol stresses of the perfect crystal, for its lattice, in the DFT code (1 atoms): 4 s on 16 vCPUs (AMD EPYC).", "PBEsol single point, with a search for lower electronic states, in the DFT code, 11 runs (107 to 155 atoms): 13 to 22 s each on one H100.", "RPBE stresses of the perfect crystal, for its lattice, in the DFT code (1 atoms): 4 s on 16 vCPUs (AMD EPYC).", "RPBE single point, with a search for lower electronic states, in the DFT code, 12 runs (107 to 155 atoms): 14 to 24 s each on one H100.", "r²SCAN relaxations of forms, paths and saddles in the DFT code, 6 runs (107 to 109 atoms): 96 to 440 s each on 8 vCPUs (AMD EPYC).", "PBEsol single point, with a search for lower electronic states, in the DFT code, 5 runs (107 to 109 atoms): 12 to 16 s each on one H200.", "RPBE single point, with a search for lower electronic states, in the DFT code, 4 runs (107 to 109 atoms): 12 to 20 s each on one H200.", "r²SCAN single point, with a search for lower electronic states, in the DFT code, 5 runs (107 to 109 atoms): 16 to 22 s each on one H200.", "r²SCAN single point, with a search for lower electronic states, in the DFT code (108 atoms): 136 s on 8 vCPUs (AMD EPYC).", "PBEsol single point, with a search for lower electronic states, in the DFT code (108 atoms): 45 s on 8 vCPUs (AMD EPYC).", "RPBE single point, with a search for lower electronic states, in the DFT code (108 atoms): 45 s on 8 vCPUs (AMD EPYC)."]}